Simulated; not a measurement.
{"formula": "Cd2TeSe", "space_group": "I-42d", "property": "relaxed structure and formation energy", "method": {"name": "r²SCAN+rVV10", "program": "dft", "known_error": "On compounds with a large volume per atom in our tests, it missed measured formation enthalpies by 0.06 eV per atom and volumes by 1.7% on average. Its competing phases and elements may have used one too. Put on one zero, their energies agreed within 0.13 meV per atom in nine of ten, but about one magnetic run in fifty ended in another state."}, "notes": ["A learned potential took the relaxation's first steps, and DFT finished it. No distortion of lower symmetry was looked for, except any that an order of spins or orbitals brings, so the crystal may be unstable against one.", "The values with spin–orbit coupling rest on a further run, with no atom moved. All the others leave it out.", "The hull is built from a list of measured and predicted phases of these elements, in the same method. Most of those were relaxed by a learned potential and then loosely by DFT, which in a few left the potential's cell as it was.", "The formation energy is relative to hcp Cd, trigonal Te and trigonal Se.", "Without spin–orbit coupling, a narrow gap in r²SCAN+rVV10 of a compound of Sb, Te, Hg or Tl can be too wide as well as too narrow.", "With spin–orbit coupling a gap in r²SCAN+rVV10 is usually too narrow, so it needn't be nearer the real one than the gap without."], "values": {"formation_energy_eV_per_atom": -0.614, "energy_above_hull_meV_per_atom": 7, "cohesive_energy_eV_per_atom": 2.58, "band_gap_eV": 1.04, "gap_is_direct": true, "least_direct_gap_eV": 1.04, "density_g_per_cm3": 5.71, "volume_Å3_per_atom": 31.35, "magnetic_order": "none", "formation_energy_with_spin_orbit_eV_per_atom": -0.609, "band_gap_with_spin_orbit_eV": 0.85, "least_direct_gap_with_spin_orbit_eV": 0.85, "dimensions_of_bonding": 3, "is_polar": false, "nearest_neighbours_Å": {"Cd–Se": 2.65, "Cd–Te": 2.81}, "neighbours": {"Cd": "2 Se at 2.65 Å and 2 Te at 2.81 Å [CdSe₂Te₂ tetrahedron, angles 105 to 114°]", "Te": "4 Cd at 2.81 Å", "Se": "4 Cd at 2.65 Å"}, "lowest_mixture_of_other_formulas": [{"formula": "CdSe", "space_group": "P6_3mc", "share_of_atoms": 0.5, "formation_energy_eV_per_atom": -0.726, "structure_is_from": "the Materials Project"}, {"formula": "CdTe", "space_group": "F-43m", "share_of_atoms": 0.5, "formation_energy_eV_per_atom": -0.517, "structure_is_from": "the Materials Project"}], "energy_above_that_mixture_meV_per_atom": 7}, "structure": {"cell": {"a": 6.308, "c": 12.609}, "sites": [["Cd", "8d", 0.2721, 0.25, 0.125], ["Te", "4a", 0, 0, 0], ["Se", "4b", 0, 0, 0.5]], "relaxed_in": "r²SCAN+rVV10", "before_relaxation": {"source": "a calculated one from the Alexandria database", "space_group": "I-42d", "cell": {"a": 6.41, "c": 12.775}, "sites": [["Cd", "8d", 0.2709, 0.25, 0.125], ["Te", "4a", 0, 0, 0], ["Se", "4b", 0, 0, 0.5]]}}, "notes_on_the_results": {"notes": ["Through its 2 Te and 2 Se, Cd shares corners with 12 Cd (Cd–Se/Te–Cd 107 to 112°).", "Another structure of this formula, one from the Materials Project in space group P-4m2, lies 7 meV per atom above the crystal.", "No moments survive from a start with parallel spins.", "The band gap is direct, at Γ."]}, "run_times": {"relaxation_and_ground_state": ["The learned potential PET-MAD, first guess at the structure, which DFT may not use (8 atoms): 10 s on 4 vCPUs (AMD EPYC).", "r²SCAN+rVV10 single point, 3 runs (8 atoms): from 11 s (32 k-points) to 12 s (147 k-points) on 4 vCPUs, summing to 35 s.", "r²SCAN+rVV10 relaxation (8 atoms, 75 k-points, 5 steps): 16 s on 4 vCPUs (Intel Xeon).", "r²SCAN+rVV10 single point with band energies, 2 runs (8 atoms, 36 k-points): 11 s (bands at 3 k-points) and 20 s (bands at 39 k-points) on 4 vCPUs (AMD EPYC).", "r²SCAN+rVV10+SOC single point with band energies, 2 runs (8 atoms, 32 k-points): 10 s (bands at 7 k-points) and 13 s (with a search for the band edges over many further k-points) on 16 vCPUs (AMD EPYC).", "Together these used 12 vCPU-minutes."]}}